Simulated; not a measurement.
{"formula": "Tm2Cu2O5", "space_group": "Pna2_1", "property": "magnetic ground state among collinear orders", "method": {"name": "r²SCAN+U (U = 3 eV on Cu)", "program": "our DFT code", "known_error": "It can choose the wrong order, or give one to a crystal that really has none, and on three antiferromagnets of divalent Cu in our tests, r²SCAN with a U made the strongest coupling 1.3 to 1.9 times the measured one. Its competing phases and elements may have used any of our builds. Put on one zero, their energies agreed within 0.13 meV per atom in nine of ten, but about one magnetic run in fifty ended in another state."}, "notes": ["The moments are spins alone, and a site's is that within a sphere whose radius is about 0.4 of its atom's shortest bond.", "A label such as Cu1 counts that element's sites, in the structure's order.", "Tm is calculated as trivalent, with its 4f electrons held in the core, so their moment and levels are left out. Its PAW file is pslibrary's, regenerated with an added f projector that was set by agreement with VASP.", "Tm's empty 4f level may really lie below the conduction band, and narrow the gap.", "In our tests on ten oxides and oxychlorides of divalent Cu, the gap in r²SCAN with a U missed measured ones by 0.4 eV on average, and was from 1.0 too narrow to 0.4 too wide."], "caution": "Some of these results are doubtful; see the notes after them.", "structure": {"cell": {"a": 10.7, "b": 3.417, "c": 12.334}, "sites": [["Tm", "4a", 0.0426, 0.22, 0], ["Tm", "4a", 0.2077, 0.2202, 0.3296], ["Cu", "4a", 0.0108, 0.3414, 0.7171], ["Cu", "4a", 0.2387, 0.1542, 0.6131], ["O", "4a", 0.0714, 0.2794, 0.5661], ["O", "4a", 0.0764, 0.7259, 0.357], ["O", "4a", 0.1248, 0.3195, 0.1649], ["O", "4a", 0.1738, 0.7209, 0.9732], ["O", "4a", 0.1781, 0.2158, 0.7644]], "relaxed_in": "r²SCAN+U (U = 3 eV on Cu)", "starting_structure": "a measured one from the Crystallography Open Database"}, "values": {"magnetic_order_without_4f_moments": "antiferromagnetic", "kind_of_order_is_decided_in_this_method": true, "net_moment_without_4f_moments_μB_per_formula_unit": 0.0, "site_moments_without_4f_moments_μB": {"Cu1": [0.67, -0.67], "Cu2": [0.67, -0.67], "O1": [0.15, -0.15], "O2": [0.07, -0.07], "O3": [0.16, -0.16], "O4": [0.07, -0.07], "O5": [0.15, -0.15]}, "list_of_orders": [{"order": "the ground state's order (spins opposed in none of the Cu1–Cu2 pairs at 2.83 Å, none at 3.18 Å, none of the Cu1–Cu1 pairs at 3.42 Å, none at 5.39 Å and all of the Cu1–Cu2 pairs at 5.67 Å)", "energy_meV_per_magnetic_atom": -0.6}, {"order": "parallel spins", "energy_meV_per_magnetic_atom": 0}, {"order": "spins opposed in none of the Cu1–Cu2 pairs at 2.83 Å, none at 3.18 Å, all of the Cu1–Cu1 pairs at 3.42 Å, none at 5.39 Å and half of the Cu1–Cu2 pairs at 5.67 Å", "energy_meV_per_magnetic_atom": 0.6}, {"order": "spins opposed in all of the Cu1–Cu2 pairs at 2.83 Å, none at 3.18 Å, none of the Cu1–Cu1 pairs at 3.42 Å, all at 5.39 Å and all of the Cu1–Cu2 pairs at 5.67 Å", "energy_meV_per_magnetic_atom": 7.8}]}, "ground_state": {"method": "r²SCAN+U", "program": "our DFT code", "energy_above_hull_meV_per_atom": 17}, "notes_on_the_results": {"notes": ["By their coarse meshes of k-points, the list's energies can be several meV off.", "Spins are parallel out to 5.39 Å, and opposed in all of the Cu1–Cu2 pairs at 5.67 Å and in all at 5.82 Å. The spins form (001) layers 1.3 to 4.9 Å apart, two up and two down.", "This is the lowest state found from 50 collinear starts. The list's distances and energies, per Cu, are from rougher runs with fewer k-points, on the structure relaxed from parallel spins. With the full k-points, and relaxed only where that promised a gain, this state lies 0.6 meV per Cu below parallel spins. Relaxing this order promised next to no gain, so its structure is the one to which the parallel start relaxed. The list leaves out further states, from +3.1 up.", "The electrons with a U may settle in several states, and this is the lowest that a search found in this cell."]}}